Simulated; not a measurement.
{"formula": "ZrO2", "space_group": "Fm-3m", "property": "relaxed structure and ground state", "method": {"name": "r²SCAN+D3", "program": "dft", "in_general": "The crystal is relaxed with density functional theory in a plane-wave PAW code, using r²SCAN+D3, with spin. That is r²SCAN, a meta-GGA functional, with the D3(BJ) correction for dispersion forces. DFT starts from a learned potential's guess (PET-MAD or PET-OMat) where that lies near the starting structure, and from the starting structure too where the guess goes far. A few collinear magnetic orders are tried wherever a moment survives, and the relaxation keeps the starting symmetry unless such an order lowers it. All this is at 0 K, for perfectly ordered crystals, without zero-point energy, spin–orbit coupling or a Hubbard U. D3 adds an attraction between pairs of atoms, whose strength goes by their elements and their numbers of neighbours. It is used with Becke–Johnson damping and without its three-body term. D4 has one, but its pair terms differ too, since they depend on charges and have other fitted numbers. In the binding between layers, chains or molecules, that difference outweighed the triples in about half of 38 crystals that we compared. For some elements the pairs' strength can change abruptly with the number of neighbours, which put steps of up to 75 meV per atom in the energies of their measured crystals as we scaled the cells. Such steps turned up with Cr, Mn, Fe, Co, Ni, Ge, Mo, Tc, Ru, Pd, In, Sn, W, Re, Tl and Pb, though seldom with some of them.", "caveats": ["Pure ZrO₂ is cubic only when very hot. Cubic crystals measured at room temperature usually hold Y or Ca, with O vacancies. This is the pure oxide."]}, "values": {"volume_Å3_per_atom": 10.91, "density_g_per_cm3": 6.25, "formation_energy_eV_per_atom": -3.728, "band_gap_eV": 3.91, "least_direct_gap_eV": 4.32, "magnetic_order": "none"}, "structure": {"cell": {"a": 5.077}, "sites": [["Zr", "4a", 0, 0, 0], ["O", "8c", 0.25, 0.25, 0.25]], "relaxed_in": "r²SCAN+D3", "starting_structure": "a measured one from the Crystallography Open Database", "before_relaxation": {"space_group": "Fm-3m", "cell": {"a": 5.09}, "sites": [["Zr", "4a", 0, 0, 0], ["O", "8c", 0.25, 0.25, 0.25]]}}, "measured": ["Measured at an unlisted temperature: a = 5.090 Å (Katz, Journal of the American Ceramic Society 54, 531, 1971; COD 1521753). The relaxed volume is 0.8% smaller."], "notes_on_the_results": {"notes": ["Relaxed ZrO₂: space group Fm-3m, 3 atoms in the primitive cell, 10.91 Å³ per atom, 6.25 g/cm³", "Neighbours: Zr has 8 O at 2.20 Å [ZrO₈ cube]. O has 4 Zr at 2.20 Å. The shortest Zr–Zr distance is 3.59 Å.", "Formation energy: −3.728 eV per atom, from ω-Zr (space group P6/mmm; r²SCAN+D3 puts this form 16 meV per atom lower than hcp Zr) and O₂ molecules.", "Magnetism: no moments survive from a start with parallel spins.", "Band gap (r²SCAN+D3): 3.91 eV, indirect, from X to Γ. The least direct gap is 4.32 eV, at X."]}, "run_times": {"this_calculation": ["r²SCAN+D3 single point, 2 runs (3 atoms): 1 s (11×11×11 k-mesh) and 2 s (7×7×7 k-mesh, spin-polarised) on 4 vCPUs (Intel Xeon).", "r²SCAN+D3 relaxation (3 atoms, 7×7×7 k-mesh, 4 steps): 3 s on 4 vCPUs (Intel Xeon).", "r²SCAN+D3 single point with band energies, 2 runs (3 atoms, 7×7×7 k-mesh): 1 s (bands at 5 k-points) and 4 s (bands at 73 k-points) on 4 vCPUs (Intel Xeon).", "s-dftd3, D3 dispersion energies at several volumes (3 atoms): 2 s on 4 vCPUs (AMD EPYC).", "Together these used 52 vCPU-seconds."]}}